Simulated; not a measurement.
{"formula": "Zr(HPO4)2·H2O", "space_group": "P2_1/c", "property": "point defect", "of": {"defect": "O vacancy", "site_is_one_of": [["O", "4e", 0.0504, 0.0251, 0.4017], ["O", "4e", 0.1025, 0.238, 0.2211], ["O", "4e", 0.1149, 0.1637, 0.0686], ["O", "4e", 0.1405, 0.5631, 0.406], ["O", "4e", 0.2642, 0.7258, 0.766], ["O", "4e", 0.3274, 0.5835, 0.0625], ["O", "4e", 0.3785, 0.1633, 0.4091], ["O", "4e", 0.4324, 0.038, 0.0723], ["O", "4e", 0.482, 0.2466, 0.7896]]}, "method": {"name": "HSE06 supercell at one k-point, with the atoms held where r²SCAN+rVV10 left them after a search in PBEsol, and corrected for its size", "program": "VASP 6.6.1, with our DFT code for the band gap and the permittivities, and pydefect 0.10.1 for the correction", "known_error": "Seven anion vacancies' levels were 0.5 eV from measured ones on average."}, "notes": ["VASP then ran HSE06 on one of the defect's structures and on the perfect cell, with the atoms held. Those are the states that were stable in r²SCAN or might become so, and the hybrid hasn't tested any other charge. The valence-band top is the perfect cell's highest level, moved by r²SCAN's step from its k-point to the true top, and the gap of 6.8 eV is HSE06's by our DFT code.", "The remaining notes are on the crystal's structure and ground state.", "The gap in r²SCAN+rVV10 is typically 20 to 30% too narrow, by our tests."], "caution": "Some of these results are doubtful; see the notes after them.", "values": {"host_band_gap_eV": 6.83, "stable_charges": [0], "further_charges_may_be_stable": true, "transition_levels": []}, "structure": {"cell": {"a": 8.9, "b": 5.168, "c": 16.02, "beta": 111.43}, "sites": [["Zr", "4e", 0.24, 0.2455, 0.487], ["H", "4e", 0.1635, 0.0747, 0.2412], ["H", "4e", 0.2012, 0.6153, 0.2521], ["H", "4e", 0.3114, 0.7207, 0.831], ["H", "4e", 0.4251, 0.7374, 0.7307], ["P", "4e", -0.0044, 0.7452, 0.3827], ["P", "4e", 0.4718, 0.7393, 0.6067], ["O", "4e", 0.0504, 0.0251, 0.4017], ["O", "4e", 0.1025, 0.238, 0.2211], ["O", "4e", 0.1149, 0.1637, 0.0686], ["O", "4e", 0.1405, 0.5631, 0.406], ["O", "4e", 0.2642, 0.7258, 0.766], ["O", "4e", 0.3274, 0.5835, 0.0625], ["O", "4e", 0.3785, 0.1633, 0.4091], ["O", "4e", 0.4324, 0.038, 0.0723], ["O", "4e", 0.482, 0.2466, 0.7896]], "relaxed_in": "r²SCAN+rVV10", "starting_structure": "a calculated one from the Materials Project"}, "ground_state": {"method": "r²SCAN+rVV10", "program": "our DFT code", "energy_above_hull_meV_per_atom": 0, "magnetic_order": "none"}, "notes_on_the_results": {"notes": ["The perfect crystal gains by a distortion that a defect or a carrier set off in another calculation, so it is probably unstable at 0 K, and these numbers are for the undistorted form.", "Charges from +2 to 0 were calculated, in a supercell of 128 atoms whose images lie 10.3 Å apart. There, at one mean-value k-point, away from Γ, VASP relaxed eight defect structures with PBEsol, and then, with r²SCAN+rVV10, the best at each charge that the defect held. A relaxation stops, often at its first step in the second functional, once it is predicted to gain under 4 meV more in the first or 8 meV in the second, and that gain is counted. One that runs out of steps may have up to 50 meV left. The size correction (after Kumagai and Oba) uses a static permittivity of 5.5 to 8.4 by axis. Of the nine sites that O has, only three were calculated.", "The defect is neutral at every Fermi level, with no level found in the gap. No positive state was found to be stable in the gap. No negative state was found to be stable in the gap.", "Counting from the valence-band top, the study from r²SCAN+rVV10's energies, in the same gap, has no level in the gap.", "At a charge of 0, its 2 nearest H (at first 0.97 Å away) move about 0.55 Å inwards.", "It didn't settle on every site, so a lower one may have been missed. No run was made at a negative charge, since the search stops where PBEsol shows no level of the defect's own for more electrons, so such a state isn't ruled out.", "HSE06 often makes so wide a gap too narrow, by a few tenths of an eV or, in the widest, by over 2 eV, so levels may lie further from one edge or both than is given, and one just inside the true gap may be missed.", "The remaining notes are on the crystal's structure and ground state.", "Learned potentials relaxed some other structures of this formula and put them higher, and DFT didn't calculate them, so one may still be lower."]}, "run_times": {"this_property": ["Our DFT code, r²SCAN single point, 2 runs (64 atoms): 8 s (18 k-points) and 14 s (60 k-points) on 16 vCPUs (AMD EPYC).", "Our DFT code, r²SCAN single point with band energies, 3 runs (64 atoms): from 18 s (32 k-points, bands at 4 k-points) to 28 s (18 k-points, bands at 43 k-points) on 16 vCPUs, summing to 67 s.", "Our DFT code, HSE06 single point with band energies (64 atoms, 8 k-points, bands at 1 k-point): 7.8 min on 16 vCPUs (Intel Xeon).", "Our DFT code, r²SCAN DFPT Γ-point phonons, permittivity and Born charges with their ground state (64 atoms, 18 k-points, further k-points of its own for the field's response): 2.4 min on 16 vCPUs (AMD EPYC).", "pydefect, finite-size charge corrections, 3 runs: 2 s each on 4 vCPUs (AMD EPYC), summing to 6 s.", "Its runs, timed or not, include those on the perfect crystal, and the semilocal search for the defect's structures."]}}